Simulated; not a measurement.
{"formula": "Sc6Rh5Ge", "space_group": "Immm", "property": "orbital make-up of the electronic states", "method": {"name": "r²SCAN, with Löwdin's projections of the states", "program": "our DFT code", "known_error": "In our tests on 61 crystals, our DFT code and VASP agreed within 0.05 eV on a centre and 1 point on a share nine times in ten, but another choice of orbitals often changes a share by 10 to 60% of itself, and typically moves a centre by 0.1 eV, or by 0.3 for an early metal's d and 0.7 for a metal's p."}, "notes": ["Our DFT code projects the states on free atoms' orbitals, made orthogonal by Löwdin's method, and our own script averages over energy, so counts and shares are approximate.", "A shell's centre is the mean energy of the middle 80% of its filled states, over all its element's atoms, and its marks are the means around their 10% and 90% points. Its count includes its share of the bonds, so a formally empty shell has one too.", "Energies are from the Fermi level, and states are counted down to −12 eV, or −17 for Sc 3d, Ge 4s and Ge 4p. A shell may have gaps between its marks, so its centre is a mean and needn't be a level. Weight in a distant band can pull a mark far out, and the centre too.", "Densities of states are of both spins, and are converged to about 5%, except beside narrow peaks and in dips. Those at the Fermi level are averaged over about 0.1 eV, so beside a steep edge they take in its tail.", "The rest of the states lies in shells that aren't named, such as most elements' outer s, or in no orbital, as between the atoms. Most metals' empty p shells aren't projected on, so their neighbours' counts and shares take in part of that weight.", "The d shell of Sc is wide enough to take in part of the neighbours' states, so its weight in the filled states and at the Fermi level can be too high."], "structure": {"cell": {"a": 4.56, "b": 6.472, "c": 13.777}, "sites": [["Sc", "4g", 0, 0.2435, 0], ["Sc", "8l", 0, 0.2527, 0.3312], ["Rh", "2b", 0, 0.5, 0.5], ["Rh", "4i", 0, 0, 0.1668], ["Rh", "4j", 0.5, 0, 0.3322], ["Ge", "2c", 0.5, 0.5, 0]], "relaxed_in": "r²SCAN", "starting_structure": "a calculated one from the Alexandria database"}, "values": {"filled_shells": {"Sc 3d": {"electrons_per_atom": 1.8, "centre_eV": -2.57, "lower_mark_eV": -4.2, "upper_mark_eV": -0.6}, "Rh 4d": {"electrons_per_atom": 8.4, "centre_eV": -2.82, "lower_mark_eV": -4.0, "upper_mark_eV": -1.6}, "Ge 4s": {"electrons_per_atom": 1.5, "centre_eV": -9.08, "lower_mark_eV": -9.6, "upper_mark_eV": -4.0}, "Ge 4p": {"electrons_per_atom": 3.2, "centre_eV": -3.16, "lower_mark_eV": -4.9, "upper_mark_eV": -0.9}}, "states_at_the_fermi_level_per_eV_per_atom": 0.37, "mean_states_per_eV_per_atom_in_ranges_from_the_fermi_level": {"−1.5 to 0 eV": 0.44, "−0.3 to 0 eV": 0.42, "0 to 0.3 eV": 0.36, "0 to 1.5 eV": 0.78}, "shares_at_the_fermi_level_percent": {"Rh 4d": 38, "Sc 3d": 32, "Ge 4p": 7, "Ge 4s": 1, "the rest": 21}, "states_at_the_fermi_level_per_eV_per_atom_of_its_element": {"Sc 3d": 0.24, "Rh 4d": 0.34, "Ge 4s": 0.065, "Ge 4p": 0.32}}, "ground_state": {"method": "r²SCAN", "program": "our DFT code", "energy_above_hull_meV_per_atom": 71, "magnetic_order": "none"}, "notes_on_the_results": {"notes": ["Within 1.5 eV of the Fermi level the density of states, per eV and atom and averaged over about 0.1 eV, is highest (1.28) at the upper end of that range. Within 1.5 eV of the Fermi level it is lowest (0.33) at −0.95 eV."]}, "run_times": {"this_property": ["Our DFT code, r²SCAN single point with density of states (12 atoms, 8×8×8 k-mesh, 15×15×15 k-mesh for the density of states): 60 s on 16 vCPUs (AMD EPYC)."]}}